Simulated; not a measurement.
{"formula": "ZnPtSbO6", "space_group": "P-31c", "property": "Mössbauer parameters", "of": {"nucleus": "121Sb"}, "method": {"name": "r²SCAN", "program": "dft", "known_error": "In our tests its isomer shifts missed 16 measured ones by 0.5 mm/s on average, and its quadrupole couplings missed 83 measured ones of various elements, three of them Sb's, by 10% in the median."}, "notes": ["The parameters are for atoms at rest. Velocities are for the γ ray of 37.13 keV. The coupling is eQVzz, for the ground level's tabulated quadrupole moment Q of −543 mb (Stone, IAEA, INDC(NDS)-0833, 2021).", "The hyperfine field rests on the calculated magnetic order, leaves out its orbital and dipolar parts, and isn't given as a value. At Sb in Pd₂MnSb it was 15% too large (Phys. Rev. C 13, OSTI 7362589).", "The isomer shift is against InSb, from the density at the nucleus by a straight line that is fitted to the measured shifts of 16 sites. In our tests that line put InSb itself at +0.47 mm/s, and not at zero. How well it ranks similar crystals hasn't been tested.", "Spin–orbit coupling is left out, which can move the gradients at and beside Pt and Sb. In our tests it moved some heavy elements' by next to nothing, and Bi's in Bi₂Se₃ by over half.", "The gradients are those of the magnetic state, whose order, uneven filling of the orbitals or slight distortion can give a site a gradient or an asymmetry that the structure's symmetry forbids.", "The remaining notes are on the crystal's structure and ground state.", "Without a U, r²SCAN can turn an insulating oxide or halide with moments into a metal.", "r²SCAN can give a metal moments that are too large, or that the real one lacks, and can choose the wrong order."], "caution": "The crystal's structure or ground state is in some doubt; see the notes after the results.", "structure": {"cell": {"a": 5.179, "c": 8.751}, "sites": [["Zn", "2b", 0, 0, 0], ["Pt", "2c", "1/3", "2/3", 0.25], ["Sb", "2d", "2/3", "1/3", 0.25], ["O", "12i", 0.0022, 0.3493, 0.1299]], "relaxed_in": "r²SCAN", "starting_structure": "a calculated one from the Alexandria database"}, "values": {"sites": {"Sb": {"isomer_shift_mm_per_s": 6.69, "quadrupole_coupling_mm_per_s": -3.34, "Vzz_1e21_V_per_m2": 7.61, "asymmetry": 0, "Vzz_axis": "along c", "contact_hyperfine_field_T": null}}}, "ground_state": {"method": "r²SCAN", "program": "dft", "energy_above_hull_meV_per_atom": 104, "magnetic_order": "ferromagnetic"}, "notes_on_the_results": {"notes": ["At Sb the calculation gives a contact hyperfine field of −9.5 T, counted as positive along the crystal's net spin moment.", "By Löwdin's projections, Sb's valence shell holds 1.05 s and 1.75 p electrons, of which the p orbital along the axis of Vzz holds 0.56 electrons, and the two across it 0.59 each on average. These counts move charge from anions to cations, so they compare only between sites with like neighbours, and to about 0.03 electron. In our tests an imbalance of under 0.2 electron followed the gradient poorly. In a few test crystals an s electron was worth about −19 mm/s of shift, and a p electron +1.", "The remaining notes are on the crystal's structure and ground state.", "The Pt ions lie on a symmetry axis and, by a rough count from the net moment, may have their d level partly filled. Uniform strains that split it led to no clearly lower state, but no run started from a Jahn–Teller distortion that alternates from ion to ion. So r²SCAN could have missed a gap that needs such a distortion, or an order of the orbitals or charges.", "Spin–orbit coupling takes the ground state's density of states at the Fermi level from 0.34 to 0.55 per eV per atom. So large a change may come from a sharp peak, and is then unreliable.", "Spin–orbit coupling takes the ground state's largest spin moment from 0.24 to 0.13 μB."]}, "run_times": {"this_property": ["r²SCAN single point with electric field gradients, 2 runs (18 atoms, spin-polarised): 29 s (600 k-points) and 49 s (1,152 k-points) on 16 vCPUs (AMD EPYC).", "r²SCAN single point (18 atoms, 600 k-points, spin-polarised): 32 s on 16 vCPUs (AMD EPYC).", "Together these used 29 vCPU-minutes."]}}